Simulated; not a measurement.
{"formula": "Rb2CaCdAs2", "space_group": "P-4m2", "property": "Bader charges", "method": {"name": "r²SCAN+rVV10, with Bader's analysis of the density", "program": "our DFT code", "known_error": "In our tests on over 100 crystals, our DFT code's and VASP's mean charges of an element differed by 0.01 e in the median, and by about 0.3 e at most, in perchlorates, where our DFT code's match a calculation with all the electrons."}, "notes": ["A Bader charge is not an oxidation state: in a salt it's usually smaller, and in an alloy it also counts how the atoms share the space.", "Our own script averages the atoms' charges, and gives any maximum of the density on a bond between two like atoms of a non-metal or metalloid to those atoms."], "caution": "The crystal's structure or ground state is in some doubt; see the notes after the results.", "values": {"mean_charges_e": {"Rb": 0.73, "Ca": 1.36, "Cd": 0.24, "As": -1.53}, "mean_basin_volumes_Å3": {"Rb": 30.7, "Ca": 14.5, "Cd": 24.7, "As": 42.3}}, "structure": {"cell": {"a": 4.782, "c": 8.101}, "sites": [["Rb", "2g", 0, 0.5, 0.3605], ["Ca", "1a", 0, 0, 0], ["Cd", "1b", 0.5, 0.5, 0], ["As", "2g", 0, 0.5, 0.8036]], "relaxed_in": "r²SCAN+rVV10", "starting_structure": "a calculated one from the Open Quantum Materials Database"}, "ground_state": {"method": "r²SCAN+rVV10", "program": "our DFT code", "energy_above_hull_meV_per_atom": 0, "magnetic_order": "none"}, "notes_on_the_results": {"notes": ["The remaining notes are on the crystal's structure and ground state.", "At its size, the gap in r²SCAN+rVV10 is typically 20 to 40% too narrow, by our tests, and can be under half the real one."]}, "run_times": {"this_property": ["Our DFT code, r²SCAN+rVV10 single point with Bader charges (6 atoms, 192 k-points): 28 s on 4 vCPUs (Intel Xeon)."]}}